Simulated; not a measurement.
{"formula": "Ba3NF3", "space_group": "P2_1/m", "property": "point defect", "of": {"defect": "interstitial Ba"}, "method": {"name": "r²SCAN supercell at one k-point, searched from several starting structures in PBEsol, relaxed in VASP, given its energies by single points in our DFT code, corrected for its size, and set against HSE06's band edges", "program": "VASP 6.6.1 for the supercells' structures, with our DFT code for their energies, our DFT code for the band edges and the permittivity, and pydefect 0.10.1 for the correction", "known_error": "This sort of defect wasn't checked systematically, but donors' levels deeper than 0.1 eV were 0.4 eV from measured ones on average, and anion vacancies' 0.6 eV; formation energies were 0.5 eV off for Schottky and Frenkel pairs, nearly all in halides, and a like calculation of neutral oxygen vacancies was 0.8 eV off. All those tests but the oxygen vacancies' had VASP's energies for the supercells, and not our DFT code's. The cells weren't relaxed again in our DFT code, which would usually change the energies only slightly."}, "notes": ["Charges from +2 to 0 were calculated, in a supercell of 56 atoms whose images lie 11.1 Å apart. There, at one mean-value k-point, away from Γ, VASP relaxed seven defect structures with PBEsol, and then, with r²SCAN, the best at each charge that the defect held. A relaxation stops, often at its first step in the second functional, once it is predicted to gain under 4 meV more in the first or 8 meV in the second, and that gain is counted. One that runs out of steps may have up to 50 meV left. The size correction (after Kumagai and Oba) uses a static permittivity of 14 to 37 by axis.", "Each charge's spin was chosen at a k-point that splits degenerate levels, and in PBEsol unless another came close there, so a higher one may be the true one. Only its likeliest places were calculated, so a lower one may have been missed. Only the nearest neighbours are listed, so longer bonds may be left out.", "The remaining notes are on the crystal's structure and ground state.", "The gap in r²SCAN is typically 20 to 30% too narrow, by our tests."], "caution": "Some of these results are doubtful; see the notes after them.", "structure": {"cell": {"a": 7.602, "b": 4.052, "c": 10.602, "beta": 102.14}, "sites": [["Ba", "2e", 0.0831, 0.25, 0.3677], ["Ba", "2e", 0.2247, 0.25, 0.9244], ["Ba", "2e", 0.5933, 0.25, 0.3453], ["N", "2e", 0.1675, 0.25, 0.657], ["F", "2e", 0.0103, 0.25, 0.108], ["F", "2e", 0.5544, 0.25, 0.0977], ["F", "2e", 0.6478, 0.25, 0.6053]], "relaxed_in": "r²SCAN", "starting_structure": "a calculated one from the Alexandria database"}, "values": {"host_band_gap_eV": 2.27, "stable_charges": null, "transition_levels": [{"charges": "+2/+1", "above_valence_band_eV": null, "below_conduction_band_eV": null}, {"charges": "+1/0", "above_valence_band_eV": null, "below_conduction_band_eV": null}], "formation_energy_with_fermi_level_at_valence_band_top_eV": {"+2": -0.98, "+1": null, "0": 2.7}, "formation_energy_with_fermi_level_in_mid_gap_eV": null, "growth_for_these_energies": {"chemical_potentials_from_elements_at_0_K_eV": {"Ba": -0.51}, "in_equilibrium_with": ["the phases into which the crystal would decompose, in its place", "solid BaF₂ from the Materials Project", "solid Ba₂NF from the Materials Project", "solid Ba₁₂N₇ from our own calculations"]}, "unpaired_electrons": {"+2": 0, "+1": 1, "0": 2}}, "ground_state": {"method": "r²SCAN", "program": "our DFT code", "energy_above_hull_meV_per_atom": 41, "magnetic_order": "none"}, "notes_on_the_results": {"notes": ["Aligned by the mean electrostatic potential, HSE06's valence-band top lies 0.49 eV below r²SCAN's, and its conduction-band bottom 0.25 eV above r²SCAN's, whose gap is 1.53 eV with the supercell's settings. Unless it is said below, a deep level stays put while those edges move, so its depth changes by that edge's shift.", "The formation energies and levels are from single points in our DFT code with r²SCAN, at the same k-point, on the structures that VASP relaxed: the perfect cell's and the defect's at charges of +2, +1 and 0, and also as the trapped electron distorts it. The elements' energies are our DFT code's too, as the chemical potentials are. The structures, the spins, the orbitals that decide which states count and the relaxation that follows a capture are VASP's. So are r²SCAN's own gap and band edges above.", "The charges' crossing (+2/0) lies 1.84 eV above the valence-band top.", "At a charge of +2, it has 7 F at 2.57 to 2.79 Å. At a charge of 0, with two unpaired electrons and 36% of the atoms' spin on one Ba, it has 7 F at 2.70 to 2.88 Å. At a charge of +1 the defect has the localised electron. 41% of its orbital is on one Ba, with 30% in all on three more Ba nearby. The first Ba's 7 bonds to F, of 2.57 to 2.79 Å, lengthen by between 0.00 and 0.10 Å.", "By these energies the crystal can't form from F₂ and N₂ at 1000 K and 1 bar (−1.09 eV for F and −1.03 eV for N), so, of the growths that its competing phases allow, the one that needs the least of those gases is taken, whether or not it is the best. These energies put the crystal 41 meV per atom above its competing phases of other formulas, so it is taken as level with them, which narrows the chemical potentials' range or fixes them. From its element at 0 K, whatever else that would form, it costs 0.51 eV less.", "The following capture's numbers are only for information, and aren't settled, since the energy of one of its two charges isn't. At a charge of +1 the defect can capture a hole from the valence-band top, which frees 1.57 eV. The atoms then move, by 3.4 amu^½ Å in mass-weighted distance, and give 0.62 eV to phonons, so the emission peaks at 0.95 eV. Of that relaxation, 0.37 eV is the correction for the cell's size, mostly for the ions' polarisation beyond it. The motion and its forces are only those within the cell. By the forces that set off that motion, the phonons' mean energy is 31 meV, and so the Huang–Rhys factor is 20. That makes the band 0.33 eV wide at half its height in the cold, and 0.45 eV at 300 K. The two states' parabolas cross 0.36 eV up, which is the classical barrier to capture without light. Any error in HSE06's gap passes into these energies.", "No run was made at a negative charge, since the search stops where PBEsol shows no level of the defect's own for more electrons, so such a state isn't ruled out.", "At a charge of +1 the electron is loosely trapped. In our tests such ones came out up to 1.1 eV deeper than in HSE06, so that charge's energy and levels aren't settled. That charge may be the lowest in mid-gap, so the energy there isn't settled.", "These numbers aren't settled, and are only for information. The charges that came out stable are +2, +1 and 0. With the Fermi level at the valence-band top, the formation energy came out at 0.59 eV at a charge of +1. A localised carrier's energy is from an orbital of the distorted cell without it, and moves with its band edge from r²SCAN to HSE06. Counted from the valence-band top, the runs put the level (+2/+1) at 1.57 eV and the level (+1/0) at 2.12 eV. In mid-gap the formation energy came out at 1.29 eV.", "With the Fermi level less than 0.49 eV above the valence-band top its energy is below zero, so it would form until it had pushed the Fermi level back."]}, "run_times": {"this_property": ["Our DFT code, r²SCAN single point (14 atoms, 30 k-points): 10 s on 4 vCPUs (Intel Xeon).", "Our DFT code, HSE06 single point with band energies (14 atoms, 30 k-points, bands at 5 k-points): 84 s on 16 vCPUs (AMD EPYC).", "Our DFT code, r²SCAN single point with band energies (14 atoms, 70 k-points, bands at 4 k-points): 17 s on 4 vCPUs (Intel Xeon).", "Our DFT code, r²SCAN DFPT Γ-point phonons, permittivity and Born charges with their ground state (14 atoms, 48 k-points, further k-points of its own for the field's response): 52 s on 16 vCPUs (AMD EPYC).", "pydefect, finite-size charge corrections, 12 runs: 2 to 5 s each on 4 vCPUs (AMD EPYC), summing to 35 s.", "Our DFT code, r²SCAN single point, 5 runs (1 k-point): from 38 s (56 atoms) to 77 s (57 atoms, spin-polarised, charged cell) on 4 vCPUs (Intel Xeon), summing to 4.5 min.", "Our DFT code, r²SCAN single point with band energies (14 atoms, 70 k-points, bands at 14 k-points): 19 s on 4 vCPUs (Intel Xeon).", "Its runs, timed or not, include those on the perfect crystal, and any on an element, but not those behind its hull of competing phases."]}}